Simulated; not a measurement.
{"film": "amorphous In–Zn oxide (In:Zn = 1:2)", "defect": "one added H", "method": "Plane-wave PAW DFT in VASP 6.6.1, with the potentials In_d, Ga_d_GW, Zn, O and H, at 450 eV, in a periodic amorphous cell of about 72 metal atoms, made self-consistent at the one k-point (¼, ¼, ¼). Each run begins with a rough one in PBEsol, which in a charged cell gives a BRMIX warning, as it starts from neutral atoms. Every run is a single point at a structure that r²SCAN relaxed in our DFT code, in a cell that a learned potential had quenched. A defect's structure is a minimum from a search about one site. It needn't be the lowest there, nor its charge the stable one. The cell has one defect for about 100 O, and a uniform background cancels any charge. Its O are matched to the perfect film's by the least movement, which also names any vacant site, and a distance from the defect is from the nearest of that site and its H. r²SCAN and LAK are meta-GGAs, and HSE06 is a screened hybrid. A shift is a core electron's binding energy, as XPS sees it, less its element's mean in the perfect cell. An initial-state shift has no hole, and is that of the depth of r²SCAN's 1s level, for the metals too. A shift with the hole comes from the cost in total energy of taking an electron from one atom's O 1s, In 3d, Ga 2p or Zn 2p shell and out of the cell, while the valence electrons relax, without spin, and the atoms and the other core electrons are held. That cost less the 1s level's depth is set against its mean over eight O, or two atoms of that metal, drawn at random from the perfect cell, and the difference is added to the initial-state shift. A defect's cell is aligned with the perfect one on the levels of the half of the atoms that lie furthest from the defect. The atoms described are any hydroxyl's O, the nearest metal to any H on metal and, where electrons are trapped, the nearby metal or pair of metals whose spheres gain most s electrons in r²SCAN. Beside an H, those must also match the metals that hold the electrons in our DFT code. If that leaves no O or no metal, the most changed one is added, which is that within 4 Å whose 1s level the defect moves most, up or down. In, Ga and Zn count as bonded to O within 2.65, 2.35 and 2.5 Å, and to H within 2.45, 2.2 and 2.25, and H to O within 1.3.", "film's_making": "The film is modelled by 7 cubic, periodic and stoichiometric cells of 156 atoms, with no surface and no hydrogen of their own. A learned potential cooled each from a melt, at 10 K/ps from 1,900 to 700 K, at no pressure. 1 more of this film's cells was dropped for beginning to crystallise. r²SCAN relaxed the cells to zero pressure, though a cube keeps a shear stress of about 1 GPa, and aged them: it put a vacancy (neutral, and +2) or a proton at each O, or a hydride beside each metal atom, relaxed, undid that and relaxed again, and kept any form that was over 0.04 eV lower with no O–O or metal–metal bond. A wider search can still find lower ones. A sputtered or ALD film isn't made so, and its structure may differ.", "known_errors": "An initial-state shift can have the wrong sign beside a defect: in our first 450 or so defects, r²SCAN's hole added 0.4 to 1.0 eV at a hydroxyl, and took 0.3 to 1.0 eV from a metal with trapped electrons, 0.2 ± 0.1 from a hydride's metal and 0.1 ± 0.2 from an O beside a vacancy. Beside a charged defect that was alone, with no free carriers, the shifts would be roughly 0.2 eV higher for each positive charge and lower for each negative one, which can be 100% of them, and that isn't added. The few drawn atoms leave the zero of the shifts with a hole unsure by about 0.04 eV, or 8% of a shift of 0.5 eV. In five defects' cells, a cutoff of 600 eV or four k-points moved r²SCAN's shifts by at most 0.01 eV, or 2% of their mean size. Between gases, such shifts were within about 5% of those of PySCF with all electrons, though each metal had only two or three gases. No larger cell was tried, and no second code has repeated a film.", "lab_check": "Against hydroxyls' measured O 1s shifts in eight crystalline hydroxides and oxyhydroxides, r²SCAN's were 14% (0.16 eV) off on average, mostly too small, which passes our bar of 25%. LAK's and HSE06's were 12% off. In amorphous InGaZnO₄, ZnGa₂O₄ and ZnAl₂O₄, seven separations of O 1s from a metal's line, less the same in that metal's own oxide, were 92% (0.23 eV) off in r²SCAN, which misses that bar, though the sources themselves scatter by 0.1 to 0.3 eV. The shifts of metal–metal bonds in GaSe and InSe had the right sign and were 33% too small, but are too few for a test. No shift at a vacancy or a hydride was checked.", "series": "XPS shifts: added H atoms in amorphous In–Zn oxide (In:Zn = 1:2)", "cell": {"name": "cell 3, site 80", "atoms_with_no_defect": "In24 Zn48 O84", "side_Å": 12.44, "film's_density_g/cm³": 6.17}, "charge": "−1", "hydrogen_is": "H on metal", "atoms_within_4_Å_of_the_defect_or_described_below,_by_their_numbers_in_this_cell,_xyz_in_Å": "H 156: 0.00 0.00 0.00; Zn 62: 1.19 -1.09 0.41; Zn 41: 0.13 1.07 1.34; O 115: -2.32 -0.37 -0.47; Zn 56: -1.91 -1.38 1.17; O 152: 2.22 -0.79 -1.22; Zn 45: -2.08 1.54 -0.75; O 80: -0.94 -0.42 2.52; O 144: 1.82 -0.15 2.08; O 113: 1.68 2.19 0.21; Zn 60: 2.45 1.15 -1.16; Zn 61: -1.64 -1.64 -1.81; O 88: -1.95 1.97 1.32; O 91: -0.80 2.62 -1.70; O 118: 1.16 -2.94 0.99; O 81: 0.06 -2.60 -2.14; Zn 49: -0.18 1.51 -3.13; O 101: -1.79 -3.00 0.01; Zn 67: 1.47 -1.49 -2.84; O 125: -0.99 -0.21 -3.44; Zn 29: 0.02 -3.59 -0.46; Zn 52: 0.55 3.53 -0.63; O 121: 0.52 2.57 2.59; Zn 32: 0.62 -0.91 3.56; Zn 71: -2.13 0.92 3.10; O 137: 1.79 1.92 -2.89", "about_this_form": ["This form came from a search for H on metal, which usually isn't the lowest at this charge: in r²SCAN a hydroxyl beside a metal–metal bond is often lower.", "The film doesn't go back once this defect is undone, so its changes include a lasting rearrangement."], "atoms": [{"line": "O 1s of atom 115", "is": "the most changed O within 4 Å", "neighbours_(and_how_many_O_each_metal_has)": "Zn at 1.94 Å (5 O), Zn at 1.97 Å (4 O), Zn at 1.97 Å (5 O), Zn at 2.02 Å (4 O)", "from_the_defect_Å": 2.39, "in_the_perfect_film": "Zn at 2.05 Å (5 O), Zn at 2.08 Å (4 O), Zn at 2.09 Å (4 O), Zn at 2.11 Å (5 O), Zn at 2.36 Å (6 O)", "moved_from_there_Å": 1.49, "initial-state_shift_in_r²SCAN_eV": -0.59, "of_which_the_change_from_the_perfect_film_eV": -0.57, "shift_with_the_hole_eV": {"r²SCAN": -0.51, "LAK": -0.56, "HSE06": -0.57}}, {"line": "Zn 2p of atom 62", "is": "the nearest metal to an H on metal", "neighbours": "O at 1.94, 1.96 and 2.01 Å; H at 1.66 Å; nearest metal Zn at 2.58 Å", "from_the_defect_Å": 1.66, "in_the_perfect_film": "O at 1.93, 1.97, 2.02 and 2.09 Å; nearest metal Zn at 2.65 Å", "moved_from_there_Å": 0.23, "initial-state_shift_in_r²SCAN_eV": 0.46, "of_which_the_change_from_the_perfect_film_eV": 0.3, "shift_with_the_hole_eV": {"r²SCAN": 0.15, "LAK": 0.08, "HSE06": 0.14}}], "other_atoms_within_4_Å": {"columns": "the atom (and its neighbours), its distance from the defect in Å, its initial-state shift in r²SCAN, and the change in that from the perfect film, in eV", "rows": ["Zn 41 (5 O and 1 H, was 6 O) 1.72 0.19 0.23", "Zn 56 (4 O) 2.63 -0.31 -0.39", "O 152 (InZn3) 2.65 -0.08 -0.04", "Zn 45 (5 O) 2.69 -0.07 -0.15", "O 80 (Zn4) 2.72 -0.14 0.00", "O 144 (InZn3) 2.76 -0.08 -0.10", "O 113 (InZn3) 2.77 -0.11 -0.19", "Zn 60 (4 O) 2.94 -0.12 -0.04", "Zn 61 (5 O) 2.95 -0.31 -0.13", "O 88 (Zn5) 3.06 -0.26 -0.18", "O 91 (Zn4) 3.22 0.09 0.11", "O 118 (Zn4) 3.31 0.21 0.09", "O 81 (Zn4) 3.37 -0.02 0.15", "Zn 49 (4 O) 3.49 -0.11 0.05", "O 101 (InZn3) 3.49 -0.36 -0.24", "Zn 67 (4 O) 3.52 0.06 0.06", "O 125 (In2Zn2) 3.59 -0.25 -0.09", "Zn 29 (4 O) 3.62 -0.34 -0.09", "Zn 52 (4 O) 3.62 -0.30 0.01", "O 121 (InZn3) 3.68 -0.32 0.07", "Zn 32 (4 O) 3.73 -0.28 0.04", "Zn 71 (4 O) 3.87 -0.08 -0.01", "O 137 (Zn4) 3.90 0.31 -0.03"]}, "initial-state_shifts_in_r²SCAN_of_the_cell's_84_O": {"mean_change_from_the_perfect_film_of_the_13_within_4_Å_eV": -0.08, "greatest_eV": {"here": 0.56, "at_the_same_sites_in_the_perfect_film": 0.63}, "number_over_+0.8_eV": {"here": 0, "at_the_same_sites_in_the_perfect_film": 0}}, "rough_addition_to_the_shifts_beside_the_defect_if_it_were_alone,_with_no_background_or_free_carriers,_as_a_point_charge_in_the_film's_calculated_static_permittivity_eV": -0.19, "mean_seconds_for_one_hole_on_16_vCPUs,_with_the_last_two_starting_from_r²SCAN's_orbitals": {"the start in PBEsol": 199, "r²SCAN": 401, "LAK": 477, "HSE06": 1762}, "run_times": ["r²SCAN ground state, with core levels and field gradients, in VASP, 2 runs (156 to 157 atoms): 632 to 808 s each on 16 vCPUs (AMD EPYC, Intel Xeon).", "single points with a core hole in r²SCAN, then LAK, then HSE06, in VASP, 2 runs (157 atoms): 2,419 to 3,261 s each on 16 vCPUs (AMD EPYC, Intel Xeon).", "LAK ground state, with core levels and field gradients, in VASP (157 atoms): 535 s on 16 vCPUs (AMD EPYC).", "HSE06 ground state, with core levels and field gradients, in VASP (157 atoms): 3,095 s on 16 vCPUs (AMD EPYC)."]}